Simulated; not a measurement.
{"formula": "YZn4Ga2", "space_group": "Cmmm", "property": "optical response and colour of a metal", "method": {"name": "r²SCAN", "program": "dft", "known_error": "In our tests on 21 metals, its reflectance near 633 nm missed the measured one by 4 percentage points in the median, but by 19 to 28 in copper, TiN and AuAl₂, and in an earlier test by 38 in VN."}, "notes": ["The spectrum is that of independent particles, without local fields or spin–orbit coupling. The free electrons' damping isn't calculated, but taken as 0.1 eV. The transitions between bands are smeared by 0.1 eV, and their lifetimes, which would smooth peaks and dips, are left out.", "A reflectance is a flat surface's at normal incidence, and the colour is that of its mirror reflection in daylight. They and ε are means over polarisations. The film is free-standing and has that mean ε, and the sunlight is AM1.5G. The sphere is far smaller than the wavelength, and a value for a range is a mean over photon energy. The dip is the lowest clear local minimum from 390 to 750 nm, and its place is only rough.", "The lowest plasmon is taken as the first energy at which ε₁ rises through zero with an ε₂ under 2, or under 5 if that zero is sharp. The strongest peak of energy loss can lie far higher. Over 8 eV ε₁ often grazes zero, so the plasmon can be many eV wide, and another zero could have counted. Its energy hasn't been tested against measurement."], "structure": {"cell": {"a": 4.058, "b": 14.503, "c": 4.017}, "sites": [["Y", "2a", 0, 0, 0], ["Zn", "4i", 0, 0.3093, 0], ["Zn", "4j", 0, 0.1861, 0.5], ["Ga", "4j", 0, 0.4161, 0.5]], "relaxed_in": "r²SCAN", "starting_structure": "a calculated one from the Alexandria database"}, "values": {"unscreened_plasma_energy_of_free_electrons_eV": 6.04, "least_unscreened_plasma_energy_over_polarisations_eV": 5.82, "polarisation_of_plasmon_and_onset": "none, as they are those of the mean ε", "lowest_plasmon_eV": 13.76, "interband_onset_eV": null, "reflectance_percent": {"450 nm": 60, "550 nm": 63, "633 nm": 61, "650 nm": 60}, "permittivity_at_633_nm": {"ε1": -1.3, "ε2": 32}, "dip_in_reflectance": {"wavelength_nm": 420, "reflectance_percent": 59}, "interband_ε2": {"0.5 eV": 34, "0.75 eV": 35, "1 eV": 33, "1.25 eV": 30, "1.5 eV": 25, "2 eV": 30, "3 eV": 20, "5 eV": 5.3}, "plasmonic_quality_−ε1/ε2_at_633_nm": 0.04, "colour_CIELAB": {"L*": 83, "a*": -1, "b*": 2, "C*": 2}, "sunlight_absorbed_by_an_opaque_piece_percent": 36, "daylight_through_a_10_nm_film_percent": 15, "width_of_hyperbolic_range_eV": 0.0, "absorption_of_a_small_sphere_in_water_um2_per_um3": {"400 to 700 nm": 11, "700 to 1350 nm": 4.9}, "mean_interband_ε2_from_800_to_2500_nm": 32}, "ground_state": {"method": "r²SCAN", "program": "dft", "energy_above_hull_meV_per_atom": 46, "magnetic_order": "none"}, "notes_on_the_results": {"notes": ["The free electrons' plasma energy is 6.04 eV (6.0 along a, 6.2 along b and 5.8 along c). The mean ε₁ first rises through zero at 1.54 eV, but with an ε₂ of 26 that is too damped to count as a plasmon. The lowest zero that is sharp, or has little loss, is the plasmon at 13.76 eV.", "Up to 8 eV, the mean ε₂ of the transitions between bands has local peaks of 39 at 0.6 eV and 32 at 1.9 eV. It is already over 1 at 0.3 eV, the lowest energy that is looked at, so no onset is given. A clear window, in which it stays under 1 just above the plasmon, is looked for only where the plasmon lies under 5 eV.", "At 633 nm, by axis, ε is 1.6 + 27i along a, −12 + 38i along b and 6.0 + 29i along c. Depending on the polarisation, it reflects 58% along a, 69% along b and 57% along c, a contrast of 12 points.", "The absorption of a small sphere of it in water has no strong, clear peak between 0.5 and 5 eV, but rises to 58 μm² per μm³ by 5 eV. The sphere's plasmon needs ε₁ near −3.5 and a small ε₂.", "From 1.77 eV to 2.23 eV, ε₁ is negative for one polarisation and positive for another, and that is the widest of several such stretches. But to count as hyperbolic it has to be larger in size than ε₂ in both, and no such range is 0.05 eV wide. Within that stretch it comes nearest at 1.92 eV, where ε is 2.3 + 27i along a, −9.4 + 40i along b and 6.7 + 29i along c."]}, "run_times": {"this_property": ["r²SCAN single point with independent-particle optics (7 atoms, 512 k-points, 256-point k-mesh for the optics, 85 bands, k·p interpolation between the k-points): 58 s on 4 vCPUs (AMD EPYC)."]}}